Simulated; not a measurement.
{"formula": "PrP3O9·3H2O", "space_group": "P-6", "property": "refractive index and optical absorption", "method": {"name": "r²SCAN by independent particles, moved to HSE06's gap, without excitons, local fields, phonons or spin–orbit coupling", "program": "our DFT code"}, "notes": ["The 4f electrons of Pr are held in the core, so every transition from or to them is missing, and the real crystal can absorb light below these onsets.", "The onsets share the error of HSE06's gap. In our tests on 19 crystals other than halides to which it gave over 6 eV, HSE06 missed the measured gap, mostly an edge of absorption, by 0.65 eV on average, and was usually too narrow.", "The remaining notes are on the crystal's structure and ground state.", "Pr is calculated as trivalent, with its 4f electrons held in the core, so their moment and levels are left out. Its PAW file is pslibrary's, regenerated with an added f projector that was set by agreement with VASP.", "Pr's filled 4f level can really lie above the anions' bands, and narrow the gap greatly.", "The gap in r²SCAN is usually too narrow, unless a real 4f level lies inside it."], "values": {"refractive_index_at_long_wavelengths": 1.58, "electronic_permittivity": 2.48, "refractive_index_at_589_nm": 1.59, "refractive_index_at_589_nm_by_polarisation": {"across c": 1.57, "along c": 1.62}, "birefringence_at_long_wavelengths": 0.051, "birefringence_at_589_nm": 0.053, "abbe_number": 79, "onset_of_direct_absorption_at_1_per_μm_eV": 8.01, "onset_above_band_gap_eV": 0.65, "onset_of_direct_absorption_at_10_per_μm_eV": 8.85, "direct_absorption_at_589_nm_per_μm": 0, "efficiency_of_an_ideal_solar_cell_0.5_μm_thick_by_direct_absorption_percent": 0.0}, "structure": {"cell": {"a": 6.672, "c": 6.137}, "sites": [["Pr", "1a", 0, 0, 0], ["H", "6l", 0.0402, 0.4929, 0.1242], ["P", "3k", 0.386, 0.279, 0.5], ["O", "3j", 0.0325, 0.3999, 0], ["O", "3k", 0.476, 0.0974, 0.5], ["O", "6l", 0.2668, 0.2617, 0.2905]], "relaxed_in": "r²SCAN", "starting_structure": "a calculated one from the Materials Project"}, "ground_state": {"method": "r²SCAN", "program": "our DFT code", "energy_above_hull_meV_per_atom": 30, "magnetic_order_without_4f_moments": "none"}, "notes_on_the_results": {"notes": ["Every transition is moved up by 1.22 eV, which makes the least direct gap 7.64 eV, as in HSE06. The band gap in HSE06 is 7.36 eV, and without phonons nothing is absorbed between the two.", "The transition across r²SCAN's least direct gap, at Γ, is weak: its Kane energy 2|p|²/m is 0.17 eV, as a mean over polarisations (0.00 across c and 0.52 along c). The first transition at that point whose mean Kane energy is 1 eV or more lies 0.29 eV higher.", "Direct absorption that is under 1 per μm, but can still matter in a thick piece, begins at the least direct gap of 7.64 eV.", "Some polarisation reaches 1 per μm at 7.99 eV, and at 8.24 eV all of them do, a spread of 0.25 eV. By axis, it is first reached at 7.99 eV across c and 8.24 eV along c.", "Up to 15 eV, the mean ε₂, smoothed, has peaks of 2.6 at 10.1 eV, 2.7 at 11.4 eV, 3.2 at 12.5 eV and 2.6 at 13.3 eV."], "on_the_method": {"known_error": "We have no test with 4f electrons held in the core, and in our tests on 54 other crystals with direct gaps over 1.2 eV, it missed the refractive index measured below the gap by 3% on average."}}, "run_times": {"this_property": ["Our DFT code, HSE06 single point with band energies (22 atoms, 3×3×3 k-mesh, bands at 4 k-points): 47 s on 16 vCPUs (AMD EPYC).", "Our DFT code, r²SCAN single point with independent-particle optics, 2 runs (22 atoms, 5×5×5 k-mesh): 20 s (1 k-point for the optics, 46 empty bands) and 4.8 min (65 empty bands) on 4 vCPUs (AMD EPYC).", "Together these used 33 vCPU-minutes."]}}